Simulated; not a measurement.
{"formula": "ZnMnRuO6", "space_group": "P4_2nm", "property": "band gap and magnetic moments under pressure", "method": {"name": "r²SCAN+U (U = 1.7 eV on Mn), from cells of slightly less and more volume with the shape and atoms relaxed, at 0 K", "program": "dft", "known_error": "In our tests of r²SCAN on nine mostly stiff crystals without moments, the gap's dE/d ln V was on average 1.0 eV from the measured one and its dE/dP 7 meV per GPa, though a soft crystal's error per GPa can be many times that, and those tests say nothing of a magnet's slopes."}, "notes": ["The remaining notes are on the crystal's structure and ground state.", "r²SCAN+U can choose the wrong magnetic order, or give one to a crystal that really has none."], "caution": "Some of these results are doubtful; see the notes after them.", "values": {"gap_slope_with_pressure_meV_per_GPa": -5.9, "gap_slope_with_log_volume_eV": 1.2, "least_direct_gap_slope_with_log_volume_eV": null, "log_moment_slope_with_log_volume": 1.26, "hydrostatic_bulk_modulus_GPa": 204}, "structure": {"cell": {"a": 4.513, "c": 8.928}, "sites": [["Zn", "2a", 0, 0, 0], ["Mn", "2a", 0, 0, 0.3342], ["Ru", "2a", 0, 0, 0.6697], ["O", "4c", 0.1863, 0.1863, 0.4986], ["O", "4c", 0.2074, 0.2074, 0.8232], ["O", "4c", 0.2037, 0.2037, 0.1744]], "relaxed_in": "r²SCAN+U (U = 1.7 eV on Mn)", "starting_structure": "a calculated one from the Alexandria database"}, "ground_state": {"method": "r²SCAN+U", "program": "dft", "energy_above_hull_meV_per_atom": 73, "band_gap_eV": 0.21, "magnetic_order": "antiferromagnetic"}, "notes_on_the_results": {"notes": ["With 1% less and more volume (steps of 0.01 in ln V), and the shape and atoms relaxed, in the same magnetic order, the pressure changes by +2.09 and −1.99 GPa, which is a bulk modulus of 204 GPa. Each 1% of volume changes a by 0.39% and c by 0.23%.", "The r²SCAN+U gap changes by −13 meV when squeezed and by +11 meV when stretched, so dE/d ln V is 1.20 eV and dE/dP is −5.9 meV per GPa.", "The least direct gap changes by −16 meV when squeezed and by +8 meV when stretched. Those make no single slope. The squeezed side alone gives a dE/d ln V of 1.58 eV and the stretched side 0.79, and neither counts as a result.", "The integral of the spin density's size, which is 0.57 μB per atom, changes by −1.24% when squeezed and by +1.27% when stretched, so d ln m/d ln V is 1.26.", "The remaining notes are on the crystal's structure and ground state.", "The crystal has moments on Ru, which has no U, and in our tests on such compounds so narrow a gap in r²SCAN+U was typically a seventh of HSE06's.", "The ground state leaves out spin–orbit coupling, which is strong on Ru, and can change or remove the moments, and with them the order and any gap."]}, "run_times": {"this_property": ["r²SCAN+U relaxation in a fixed cell, 5 runs (36 atoms, 147 k-points, spin-polarised): from 47 s (1 step) to 96 s (4 steps) on 16 vCPUs (AMD EPYC), summing to 6.0 min.", "r²SCAN+U single point with band energies, 3 runs (36 atoms, 147 k-points, bands at 40 k-points, spin-polarised): 51 to 54 s each on 16 vCPUs (AMD EPYC), summing to 2.6 min.", "Together these used 2.3 vCPU-hours."]}}